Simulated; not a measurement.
{"formula": "Na3Sc2PaS6", "space_group": "C2/m", "property": "relaxed structure and formation energy", "method": {"name": "r²SCAN", "program": "dft", "known_error": "On compounds of Pa to Cm in our tests, with or without rVV10, it missed over 50 measured formation enthalpies by 0.07 to 0.08 eV per atom and 147 volumes by 2.2% on average. Its competing phases and elements may have used any of our builds. Put on one zero, their energies agreed within 0.13 meV per atom in nine of ten, but about one magnetic run in fifty ended in another state."}, "notes": ["A learned potential took the relaxation's first steps, and DFT finished it. No distortion of lower symmetry was looked for, except any that an order of spins or orbitals brings, so the crystal may be unstable against one.", "The values with spin–orbit coupling rest on a further run, with no atom moved and the spins started along c. All the others leave it out. With Pa to Cm we haven't tested the coupling's effect on the formation energy against measurement, and it can differ much between functionals and between programs.", "The hull is built from a list of measured and predicted phases of these elements, in the same method. Most of those were relaxed by a learned potential and then loosely by DFT, which in a few left the potential's cell as it was.", "In our tests the cohesive energies of 22 transition metals missed by 0.4 eV per atom on average, and a compound carries its elements' errors in proportion.", "In our tests the cohesive energies of Th to Cm missed by up to 1 eV per atom.", "The states at the Fermi level are averaged over about 0.1 eV.", "A label such as Na1 counts that element's sites, in the structure's order.", "The formation energy is relative to bcc Na, hcp Sc (ferromagnetic in r²SCAN, unlike the real metal; the moments lower that metal by about 40 meV per Sc atom), tetragonal Pa and orthorhombic S₈.", "Our list of phases has no other structure of this formula, so none was compared.", "Few compounds of Pa have been made, so a missing competing phase is likelier than usual.", "A partly filled 5f shell has several states in r²SCAN, and a calculation can end in one that is up to 0.1 eV per atom above the lowest, with another gap and another ranking of the magnetic orders.", "The moments on protactinium are the spins alone, without the orbital moment, which opposes the spin and is usually as large or larger. The real moments on protactinium, and their order, may be quite different, or they may vanish.", "Protactinium has no stable isotope, so this crystal is radioactive.", "r²SCAN puts the filled 5f levels of protactinium too high and the empty ones too low, which can close a gap.", "r²SCAN can give a metal moments that are too large, or that the real one lacks, and can choose the wrong order."], "structure": {"cell": {"a": 6.654, "b": 11.53, "c": 6.997, "beta": 108.52}, "sites": [["Na", "2a", 0, 0, 0], ["Na", "4g", 0, 0.3343, 0], ["Sc", "4h", 0, 0.1668, 0.5], ["Pa", "2d", 0, 0.5, 0.5], ["S", "4i", 0.2304, 0, 0.7249], ["S", "8j", 0.2472, 0.3277, 0.7243]], "relaxed_in": "r²SCAN", "before_relaxation": {"source": "a calculated one from the Alexandria database", "space_group": "C2/m", "cell": {"a": 6.638, "b": 11.499, "c": 7.06, "beta": 108.27}, "sites": [["Na", "2a", 0, 0, 0], ["Na", "4g", 0, 0.3335, 0], ["Sc", "4h", 0, 0.1667, 0.5], ["Pa", "2d", 0, 0.5, 0.5], ["S", "4i", 0.2331, 0, 0.7231], ["S", "8j", 0.2449, 0.3293, 0.7228]]}}, "values": {"formation_energy_eV_per_atom": -1.895, "energy_above_hull_meV_per_atom": 35, "cohesive_energy_eV_per_atom": 4.84, "band_gap_eV": 0.0, "states_at_fermi_level_per_eV_per_atom": 0.43, "unenhanced_sommerfeld_coefficient_mJ_per_K2_per_mol_of_atoms": 1.0, "density_g_per_cm3": 3.8, "volume_Å3_per_atom": 21.21, "magnetic_order": "antiferromagnetic", "kind_of_order_is_decided_in_this_method": true, "net_moment_μB_per_formula_unit": 0.0, "formation_energy_with_spin_orbit_eV_per_atom": -1.895, "band_gap_with_spin_orbit_eV": 0.0, "states_at_fermi_level_with_spin_orbit_per_eV_per_atom": 0.43, "dimensions_of_bonding": 3, "is_polar": false, "nearest_neighbours_Å": {"Sc–S": 2.64, "Pa–S": 2.73, "Na–S": 2.82}, "neighbours": {"Na1": "6 S (2 at 2.82 and 4 at 2.90 Å) [NaS₆ octahedron, angles 83 to 97°]", "Na2": "6 S (2 at 2.82, 2 at 2.90 and 2 at 2.91 Å) [NaS₆ octahedron, angles 82 to 97°]", "Sc": "6 S at 2.64 Å [ScS₆ octahedron]", "Pa": "6 S (4 at 2.73 and 2 at 2.74 Å) [PaS₆ octahedron, angles 87 to 93°]", "S1": "2 Sc at 2.64 Å, 1 Pa at 2.74 Å and 3 Na (1 at 2.82 and 2 at 2.90 Å)", "S2": "2 Sc at 2.64 Å, 1 Pa at 2.73 Å and 3 Na (1 at 2.82, 1 at 2.90 and 1 at 2.91 Å)"}, "shortest_distances_of_other_pairs_Å": {"Na–Na": 3.82, "Sc–Sc": 3.84, "Sc–Pa": 3.84, "Na–Pa": 3.99, "Na–Sc": 3.99}, "lowest_mixture_of_other_formulas": [{"formula": "NaScS2", "space_group": "R-3m", "share_of_atoms": 0.667, "formation_energy_eV_per_atom": -2.018, "structure_is_from": "the Materials Project"}, {"formula": "Na2PaS3", "space_group": "C2/m", "share_of_atoms": 0.25, "formation_energy_eV_per_atom": -1.759, "structure_is_by_analogy": true}, {"formula": "PaS", "space_group": "Fm-3m", "share_of_atoms": 0.083, "formation_energy_eV_per_atom": -1.733, "structure_is_by_analogy": true}], "energy_above_that_mixture_meV_per_atom": 35}, "notes_on_the_results": {"notes": ["Through its 6 S, each Na shares edges with 6 Na, 4 Sc and 2 Pa, and corners with 4 Sc and 2 Pa. Through its 6 S, Sc shares edges with 6 Na, 3 Sc and 3 Pa, and corners with 6 Na. Through its 6 S, Pa shares edges with 6 Na and 6 Sc, and corners with 6 Na."]}, "run_times": {"relaxation_and_ground_state": ["The learned potential PET-MAD, first guess at the structure, which DFT may not use (12 atoms): 8 s on 4 vCPUs (Intel Xeon).", "r²SCAN single point, 2 runs (12 atoms): 21 s (135 k-points, light settings) and 29 s (36 k-points, spin-polarised) on 4 vCPUs (Intel Xeon).", "r²SCAN single point, 12 runs (spin-polarised): from 6 s (12 atoms, 160 k-points, light settings) to 31 s (24 atoms, 225 k-points) on 16 vCPUs, summing to 3.2 min.", "r²SCAN relaxation (12 atoms, 180 k-points, spin-polarised, 5 steps): 13 s on 16 vCPUs (AMD EPYC).", "r²SCAN single point with band energies (24 atoms, 225 k-points, bands at 145 k-points, spin-polarised): 87 s on 16 vCPUs (Intel Xeon).", "r²SCAN single point with density of states (24 atoms, 45 k-points, 360-point k-mesh for the density of states, spin-polarised): 44 s on 16 vCPUs (Intel Xeon).", "r²SCAN+SOC single point with density of states (24 atoms, 45 k-points, 360-point k-mesh for the density of states): 3.1 min on 16 vCPUs (Intel Xeon).", "Together these used 2.4 vCPU-hours."]}}